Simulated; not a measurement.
{"formula": "K3NbO2S2", "space_group": "Fmm2", "property": "band gap", "method": {"name": "HSE06, without phonons or spin–orbit coupling, but for the values that name the coupling", "program": "dft"}, "notes": ["HSE06's band edges were sought on its k-mesh, at points where the ground state's bands lie at or near their edges, and where its own levels pointed to a narrower gap. So a place that symmetry doesn't fix is usually taken from those bands, and is only rough.", "Coordinates of k are in the reciprocal axes of the conventional cell."], "caution": "The crystal's structure or ground state is in some doubt; see the notes after the results.", "structure": {"cell": {"a": 9.75, "b": 10.279, "c": 7.901}, "sites": [["K", "4a", 0, 0, 0], ["K", "8b", 0.25, 0.25, 0.3316], ["Nb", "4a", 0, 0, 0.4428], ["O", "8d", 0.1484, 0, 0.3073], ["S", "8c", 0, 0.1925, 0.6021]], "relaxed_in": "r²SCAN+rVV10", "starting_structure": "a calculated one, made by putting other elements into a structure from the Materials Project or the Crystallography Open Database and relaxing it with the learned potential PET-OMat"}, "values": {"band_gap_eV": 4.06, "gap_type": "indirect", "valence_top_at": "zone-boundary point k = (0, 1, 0)", "conduction_bottom_at": "near k = (0, 0, 0.42)", "least_direct_gap_eV": 4.22, "least_direct_gap_at": "zone-boundary point k = (0, 0, 1)", "band_gap_with_spin_orbit_eV": 4.06}, "ground_state": {"method": "r²SCAN+rVV10", "program": "dft", "energy_above_hull_meV_per_atom": 36, "band_gap_eV": 3.4, "magnetic_order": "none"}, "notes_on_the_results": {"notes": ["Spin–orbit coupling doesn't change the gap in r²SCAN on this structure, and so is taken not to change HSE06's.", "The remaining notes are on the crystal's structure and ground state.", "The crystal's relaxation moved far from the starting structure."], "on_the_method": {"known_error": "In our tests on 35 oxides of early transition metals to which it gave over 4 eV, HSE06's gap was always wider than the measured one, mostly an edge of absorption, by 1.0 eV on average."}}, "run_times": {"this_property": ["HSE06 single point with band energies (8 atoms, 3×3×3 k-mesh, bands at 4 k-points): 12 s on 16 vCPUs (Intel Xeon).", "r²SCAN single point, 2 runs (8 atoms): 10 s (4×4×4 k-mesh) and 15 s (6×6×6 k-mesh) on 4 vCPUs (Intel Xeon).", "r²SCAN single point with band energies, 2 runs (8 atoms, 4×4×4 k-mesh): 11 s (bands at 15 k-points) and 19 s (bands at 67 k-points) on 4 vCPUs (Intel Xeon).", "r²SCAN+SOC single point with band energies (8 atoms, 4×4×4 k-mesh, with a search for the band edges over many further k-points): 17 s on 16 vCPUs (Intel Xeon).", "Together these used 11 vCPU-minutes.", "Of these, the runs added for a study of the band edges with spin–orbit coupling (methods run: r²SCAN, r²SCAN+SOC) used 8.2 vCPU-minutes.", "A calculation may also rest on runs that weren't added for it."]}}